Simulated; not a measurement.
{"formula": "LiSc2SbO6", "space_group": "R3", "property": "refractive index and optical absorption", "method": {"name": "r²SCAN by independent particles, moved to HSE06's gap, without excitons, local fields, phonons or spin–orbit coupling", "program": "dft", "known_error": "In our tests on 54 crystals with direct gaps over 1.2 eV, it missed the refractive index measured below the gap by 3% on average, while Abbe numbers were about a quarter too high, and absorption near the edge was often only half the measured."}, "notes": ["If p, d or f levels of Sb form a band edge, spin–orbit coupling mixes them, which can brighten a weak or forbidden transition, though not one that parity forbids, and can shrink the spread between polarisations.", "Coordinates of k are in the reciprocal axes of the conventional cell.", "The remaining notes are on the crystal's structure and ground state.", "The gap in r²SCAN is typically 20 to 30% too narrow, by our tests."], "structure": {"cell": {"a": 5.279, "c": 14.368}, "sites": [["Li", "3a", 0, 0, 0], ["Sc", "3a", 0, 0, 0.2277], ["Sc", "3a", 0, 0, 0.7328], ["Sb", "3a", 0, 0, 0.5299], ["O", "9b", 0.0024, 0.3533, 0.7974], ["O", "9b", 0.0493, 0.6766, 0.289]], "relaxed_in": "r²SCAN", "starting_structure": "a calculated one from the Alexandria database"}, "values": {"refractive_index_at_long_wavelengths": 1.91, "electronic_permittivity": 3.66, "refractive_index_at_589_nm": 1.94, "refractive_index_at_589_nm_by_polarisation": {"across c": 1.96, "along c": 1.92}, "birefringence_at_long_wavelengths": 0.034, "birefringence_at_589_nm": 0.035, "abbe_number": 41, "onset_of_direct_absorption_at_1_per_μm_eV": 5.73, "onset_above_band_gap_eV": 0.08, "onset_of_direct_absorption_at_10_per_μm_eV": 6.06, "direct_absorption_at_589_nm_per_μm": 0, "efficiency_of_an_ideal_solar_cell_0.5_μm_thick_by_direct_absorption_percent": 0.0}, "ground_state": {"method": "r²SCAN", "program": "dft", "energy_above_hull_meV_per_atom": 42, "magnetic_order": "none"}, "notes_on_the_results": {"notes": ["Every transition is moved up by 1.09 eV, which makes the least direct gap 5.70 eV, as in HSE06. The band gap in HSE06 is 5.65 eV, and without phonons nothing is absorbed between the two.", "The transition across r²SCAN's least direct gap, at a point near k = (0, 0, 0.14), is weak: its Kane energy 2|p|²/m is 0.65 eV, as a mean over polarisations (0.97 across c and 0.00 along c). The first transition at that point whose mean Kane energy is 1 eV or more lies 0.15 eV higher.", "Some polarisation reaches 1 per μm at 5.72 eV, and at 5.80 eV all of them do, a spread of 0.09 eV. By axis, it is first reached at 5.72 eV across c and 5.80 eV along c.", "Up to 13 eV, the mean ε₂, smoothed by 0.1 eV, has peaks of 5.5 at 7.6 eV, 5.6 at 9.3 eV, 6.7 at 10.0 eV and 3.5 at 11.7 eV.", "The onsets share the error of HSE06's gap. In our tests on crystals other than halides to which it gave 4 to 6 eV, HSE06 missed 14 measured band gaps by 0.4 eV on average, nearly always too narrow, and 28 edges of absorption by as much, either way."]}, "run_times": {"this_property": ["HSE06 single point with band energies (10 atoms, 50 k-points, bands at 5 k-points): 13 s on 16 vCPUs (Intel Xeon).", "r²SCAN single point with independent-particle optics (10 atoms, 162 k-points, 81-point k-mesh for the optics, 76 bands, k·p interpolation between the k-points): 39 s on 4 vCPUs (Intel Xeon).", "r²SCAN single point with independent-particle optics (10 atoms, 162 k-points, 1 k-point for the optics, 29 empty bands): 16 s on 4 vCPUs (Intel Xeon).", "Together these used 7.1 vCPU-minutes."]}}